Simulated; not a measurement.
{"material": "Au(111) on NaTaO₃(001) (orthorhombic perovskite structure)", "family": "metal films on oxides and halides", "design": {"metal": "Au(111)", "substrate": "NaTaO3(001)"}, "interface": "Au(111) on NaTaO₃(001) (orthorhombic perovskite structure)", "metal_structure": "fcc", "model": "A clean film on a clean face, at 0 K. It is strained to a common cell with at least six of its atoms to a layer, and never to a smaller one or a multiple of that, even where the two lattices match, so it usually meets the face at many different sites. The work of adhesion is the work to part them, or twice the metal's surface energy if that is less. The contact angle follows from it by the Young–Dupré equation.", "method": "r²SCAN+rVV10 with PAW at 450 eV, in the DFT code. The learned potential PET-MAD searched for the face's reconstruction and the film's placing, and DFT relaxed the lowest that it found, with the ceramic's lower half held and the film's outer layers rigid. There is no dipole correction. Each material's crystal and surface energy, and an insulator's band edges, were calculated once beforehand, and aren't among this design's timed runs.", "check_against_measurements": {"summary": "The work of adhesion was compared with published wetting, mostly read at second hand (Harding 1970, Ogino 1973, Li 1992, Gladkikh 2015, and others). Nearly all is of liquid drops, whose works were divided by 0.78, the median ratio of the liquids' measured tensions to the calculated surface energies. On 46 pairs, changes were 0.73 J/m² off, against 0.84 for predicting none, but changes of substrate alone were no better than predicting none, and Fe, Co and Ni on silica came out about 1 J/m² too low. So the least change is supported only for a change of metal. A single contact angle, fitted to all pairs, does better, at 0.60. Pairs that reacted in the laboratory were left out, though some are allowed here, such as Ti on MgO. The angle was not scored, and the height and the barrier are unchecked. Three pairs that were found later, on Y₂O₃ and BaTiO₃, were missed by 0.4 to 0.6 J/m², and leave those figures nearly as they are. Only 16 of the listed crystals were compared, so the rest are unchecked, as are films of Sb, Bi and compounds.", "properties": {"work of adhesion": {"bar": "missed, with an error in a change of 0.73 J/m² where at most 0.45 was allowed, and 73% of signs right where 80% were needed", "least_change_taken_as_resolved": "0.8 J/m²"}}, "failed": {"a work of adhesion's change between two substrates": "an error in a change of 0.68 J/m², against a bar of 0.45 and 0.60 for predicting no change"}}, "warnings": ["A barrier below about 1 eV may be no barrier at all, since r²SCAN's Fermi level stops near its own conduction edge, which lies up to 0.8 eV below HSE06's.", "There is no Hubbard U, and no spin unless the metal is a magnet, so electrons that pass to the oxide's cations are poorly described."], "work_of_adhesion_J_per_m2": 0.61, "work_to_part_J_per_m2": 0.61, "work_to_part_before_sides_relax_J_per_m2": 0.67, "work_to_part_by_PET_MAD_J_per_m2": 0.15, "given_back_as_sides_relax_J_per_m2": {"film": 0.02, "ceramic": 0.05}, "contact_angle_degrees": 120, "metal_surface_energy_J_per_m2": 1.22, "ceramic_surface_energy_mean_of_both_faces_J_per_m2": 1.4, "first_layer_above_highest_ceramic_atom_angstrom": 2.32, "first_layer_to_nearest_ceramic_atom": {"Au–O": {"least_angstrom": 2.39, "mean_angstrom": 2.97, "film_atoms": 12, "film_atoms_near_the_least": 4, "near_means_within_angstrom": 0.35}, "Au–Na": {"least_angstrom": 3.0, "mean_angstrom": 3.57, "film_atoms": 12, "film_atoms_near_the_least": 2, "near_means_within_angstrom": 0.35}, "Au–Ta": {"least_angstrom": 3.35, "mean_angstrom": 3.88, "film_atoms": 12, "film_atoms_near_the_least": 6, "near_means_within_angstrom": 0.35}}, "in_the_top_angstrom_of_a_cell_of_the_bare_face": "4 O and 2 Na", "area_angstrom2": 85.2, "film_principal_strains": [0.0279, -0.0508], "angle_as_laid_between_film_shortest_in_plane_bond_and_face_shortest_repeat_degrees": 0.0, "k_mesh": [5, 2, 1], "electron_barrier_with_HSE06_edges_eV": 0.89, "ceramic_HSE06_gap_on_its_mesh_eV": 4.28, "barrier_range_over_the_middle_atoms_eV": 0.44, "barrier_definition": "The bulk's HSE06 conduction edge, lined up on the electrostatic potential at the slab's middle atoms, less the slab's r²SCAN+rVV10 Fermi level. The range is the span of those atoms' line-ups. That span is between single sites of a thin, relaxed slab, and isn't the mean's error. In 173 test designs the innermost atoms alone moved the mean by at most about 0.25 eV.", "bulk_HSE06_and_r2SCAN_edges_seconds_on_16_CPUs": 293, "crystals": ["NaTaO₃ is indexed in Pnma, with a = 5.504 Å, b = 7.742 Å, c = 5.435 Å, as DFT relaxed it. It started from the Crystallography Open Database's entry 2310716, which PET-MAD relaxed first."], "structure_relaxed_by_PET_MAD": {"cell_angstrom": [[5.504, 0.0, 0.0], [0.0, 15.485, 0.0], [0.0, 0.0, 31.037]], "elements": ["O", "O", "O", "O", "O", "O", "Na", "Na", "Ta", "Ta", "Ta", "Ta", "Na", "Na", "O", "O", "O", "O", "O", "O", "O", "O", "O", "O", "O", "O", "Na", "Na", "Ta", "Ta", "Ta", "Ta", "Na", "Na", "O", "O", "O", "O", "O", "O", "O", "O", "O", "O", "O", "O", "Na", "Na", "Ta", "Ta", "Ta", "Ta", "Na", "Na", "O", "O", "O", "O", "O", "O", "O", "O", "O", "O", "O", "O", "Na", "Na", "Ta", "Ta", "Ta", "Ta", "Na", "Na", "O", "O", "O", "O", "O", "O", "Au", "Au", "Au", "Au", "Au", "Au", "Au", "Au", "Au", "Au", "Au", "Au", "Au", "Au", "Au", "Au", "Au", "Au", "Au", "Au", "Au", "Au", "Au", "Au", "Au", "Au", "Au", "Au", "Au", "Au", "Au", "Au", "Au", "Au", "Au", "Au", "Au", "Au", "Au", "Au", "Au", "Au", "Au", "Au", "Au", "Au", "Au", "Au"], "positions_angstrom": [[1.671, 3.806, 5.5], [1.671, 11.549, 5.5], [1.671, 0.068, 5.5], [1.671, 7.81, 5.5], [5.296, 5.808, 6.092], [5.296, 13.551, 6.092], [2.882, 1.936, 6.284], [2.882, 9.679, 6.284], [0.219, 15.45, 6.546], [0.219, 7.708, 6.546], [0.219, 3.908, 6.546], [0.219, 11.651, 6.546], [2.884, 5.808, 6.002], [2.884, 13.55, 6.002], [5.274, 1.937, 6.453], [5.274, 9.679, 6.453], [3.812, 4.049, 7.518], [3.812, 11.791, 7.518], [3.812, 7.566, 7.518], [3.812, 15.309, 7.518], [1.047, 4.083, 8.182], [1.047, 11.825, 8.182], [1.047, 7.533, 8.182], [1.047, 15.275, 8.182], [2.613, 1.936, 8.829], [2.613, 9.679, 8.829], [5.495, 5.808, 9.321], [5.495, 13.55, 9.321], [2.897, 0.017, 9.145], [2.897, 7.759, 9.145], [2.897, 3.856, 9.145], [2.897, 11.598, 9.145], [0.255, 1.936, 9.333], [0.255, 9.679, 9.333], [2.808, 5.807, 9.508], [2.808, 13.55, 9.508], [4.342, 3.581, 10.346], [4.342, 11.324, 10.346], [4.342, 0.29, 10.346], [4.342, 8.032, 10.346], [1.601, 3.641, 10.84], [1.602, 11.393, 10.849], [1.603, 0.222, 10.852], [1.601, 7.972, 10.84], [-0.007, 5.807, 11.65], [-0.02, 13.551, 11.665], [2.985, 1.941, 11.828], [2.985, 9.672, 11.828], [0.126, 0.014, 12.013], [0.129, 7.751, 12.01], [0.128, 3.864, 12.01], [0.126, 11.602, 12.013], [2.758, 5.806, 11.803], [2.774, 13.547, 11.806], [5.372, 1.935, 12.302], [5.372, 9.68, 12.302], [3.759, 4.051, 12.957], [3.758, 11.786, 12.978], [3.76, 7.563, 12.958], [3.758, 15.312, 12.982], [1.012, 4.06, 13.662], [0.997, 11.792, 13.68], [1.014, 7.556, 13.662], [0.994, 15.309, 13.685], [2.478, 1.942, 14.618], [2.481, 9.672, 14.622], [0.108, 5.802, 15.194], [0.09, 13.548, 15.202], [2.89, 15.464, 14.596], [2.92, 7.714, 14.591], [2.918, 3.899, 14.589], [2.896, 11.633, 14.597], [0.111, 1.928, 14.909], [0.118, 9.682, 14.901], [2.566, 5.807, 15.0], [2.556, 13.548, 14.992], [4.378, 3.766, 15.658], [4.331, 11.494, 15.708], [4.316, 0.12, 15.722], [4.382, 7.848, 15.656], [5.45, 18.645, 18.223], [8.183, 18.635, 18.211], [6.82, 21.215, 18.239], [5.444, 23.79, 18.211], [9.566, 21.218, 18.297], [8.177, 23.794, 18.202], [6.867, 26.369, 18.174], [5.488, 28.956, 18.301], [9.613, 26.378, 18.229], [8.22, 28.957, 18.234], [6.872, 16.049, 18.163], [9.618, 16.062, 18.213], [5.469, 16.956, 20.681], [8.224, 16.958, 20.687], [6.834, 19.537, 20.72], [5.456, 22.129, 20.728], [9.586, 19.532, 20.721], [8.206, 22.133, 20.73], [6.832, 24.707, 20.703], [5.468, 27.272, 20.72], [9.584, 24.711, 20.68], [8.219, 27.285, 20.703], [6.848, 29.873, 20.736], [9.594, 29.871, 20.71], [5.467, 15.26, 23.169], [8.219, 15.26, 23.169], [6.843, 17.841, 23.169], [5.467, 20.422, 23.169], [9.595, 17.841, 23.169], [8.219, 20.422, 23.169], [6.843, 23.003, 23.169], [5.467, 25.584, 23.169], [9.595, 23.003, 23.169], [8.219, 25.584, 23.169], [6.843, 28.164, 23.169], [9.595, 28.164, 23.169], [5.467, 18.701, 25.537], [8.219, 18.701, 25.537], [6.843, 21.282, 25.537], [5.467, 23.863, 25.537], [9.595, 21.282, 25.537], [8.219, 23.863, 25.537], [6.843, 26.444, 25.537], [5.467, 29.025, 25.537], [9.595, 26.444, 25.537], [8.219, 29.025, 25.537], [6.843, 16.121, 25.537], [9.595, 16.121, 25.537]]}, "structure_relaxed_by_DFT": {"cell_angstrom": [[5.504, 0.0, 0.0], [0.0, 15.485, 0.0], [0.0, 0.0, 31.037]], "elements": ["O", "O", "O", "O", "O", "O", "Na", "Na", "Ta", "Ta", "Ta", "Ta", "Na", "Na", "O", "O", "O", "O", "O", "O", "O", "O", "O", "O", "O", "O", "Na", "Na", "Ta", "Ta", "Ta", "Ta", "Na", "Na", "O", "O", "O", "O", "O", "O", "O", "O", "O", "O", "O", "O", "Na", "Na", "Ta", "Ta", "Ta", "Ta", "Na", "Na", "O", "O", "O", "O", "O", "O", "O", "O", "O", "O", "O", "O", "Na", "Na", "Ta", "Ta", "Ta", "Ta", "Na", "Na", "O", "O", "O", "O", "O", "O", "Au", "Au", "Au", "Au", "Au", "Au", "Au", "Au", "Au", "Au", "Au", "Au", "Au", "Au", "Au", "Au", "Au", "Au", "Au", "Au", "Au", "Au", "Au", "Au", "Au", "Au", "Au", "Au", "Au", "Au", "Au", "Au", "Au", "Au", "Au", "Au", "Au", "Au", "Au", "Au", "Au", "Au", "Au", "Au", "Au", "Au", "Au", "Au"], "positions_angstrom": [[1.671, 3.806, 5.5], [1.671, 11.549, 5.5], [1.671, 0.068, 5.5], [1.671, 7.81, 5.5], [5.296, 5.808, 6.092], [5.296, 13.551, 6.092], [2.882, 1.936, 6.284], [2.882, 9.679, 6.284], [0.219, 15.45, 6.546], [0.219, 7.708, 6.546], [0.219, 3.908, 6.546], [0.219, 11.651, 6.546], [2.884, 5.808, 6.002], [2.884, 13.55, 6.002], [5.274, 1.937, 6.453], [5.274, 9.679, 6.453], [3.812, 4.049, 7.518], [3.812, 11.791, 7.518], [3.812, 7.566, 7.518], [3.812, 15.309, 7.518], [1.047, 4.083, 8.182], [1.047, 11.825, 8.182], [1.047, 7.533, 8.182], [1.047, 15.275, 8.182], [2.613, 1.936, 8.829], [2.613, 9.679, 8.829], [5.495, 5.808, 9.321], [5.495, 13.55, 9.321], [2.897, 0.017, 9.145], [2.897, 7.759, 9.145], [2.897, 3.856, 9.145], [2.897, 11.598, 9.145], [0.255, 1.936, 9.333], [0.255, 9.679, 9.333], [2.808, 5.807, 9.508], [2.808, 13.55, 9.508], [4.342, 3.581, 10.346], [4.342, 11.324, 10.346], [4.342, 0.29, 10.346], [4.342, 8.032, 10.346], [1.603, 3.631, 10.821], [1.604, 11.383, 10.832], [1.604, 0.229, 10.834], [1.603, 7.981, 10.821], [0.007, 5.805, 11.632], [-0.005, 13.548, 11.643], [2.99, 1.946, 11.834], [2.99, 9.665, 11.833], [0.126, 0.011, 11.995], [0.135, 7.747, 11.998], [0.135, 3.864, 11.997], [0.127, 11.6, 11.994], [2.747, 5.806, 11.817], [2.753, 13.548, 11.808], [5.381, 1.932, 12.299], [5.382, 9.678, 12.298], [3.782, 4.061, 12.948], [3.77, 11.804, 12.958], [3.783, 7.547, 12.948], [3.77, 15.291, 12.963], [1.067, 4.07, 13.616], [1.034, 11.802, 13.637], [1.07, 7.538, 13.614], [1.032, 15.291, 13.64], [2.525, 1.936, 14.584], [2.528, 9.669, 14.584], [0.173, 5.803, 15.079], [0.137, 13.546, 15.075], [2.921, 15.46, 14.588], [2.968, 7.714, 14.596], [2.965, 3.892, 14.595], [2.927, 11.628, 14.585], [0.18, 1.912, 14.827], [0.186, 9.691, 14.823], [2.628, 5.803, 15.0], [2.594, 13.543, 15.0], [4.484, 3.747, 15.569], [4.418, 11.48, 15.614], [4.409, 0.119, 15.623], [4.492, 7.856, 15.564], [5.418, 18.668, 17.946], [8.136, 18.652, 17.888], [6.795, 21.22, 17.982], [5.407, 23.804, 17.932], [9.535, 21.234, 18.04], [8.126, 23.79, 17.875], [6.885, 26.384, 17.86], [5.518, 28.966, 18.072], [9.626, 26.397, 17.958], [8.242, 28.972, 17.976], [6.889, 16.046, 17.838], [9.632, 16.091, 17.948], [5.484, 16.961, 20.337], [8.236, 16.962, 20.339], [6.823, 19.536, 20.388], [5.439, 22.13, 20.394], [9.569, 19.522, 20.384], [8.188, 22.143, 20.405], [6.805, 24.709, 20.355], [5.469, 27.258, 20.393], [9.554, 24.708, 20.332], [8.215, 27.278, 20.368], [6.859, 29.893, 20.413], [9.602, 29.868, 20.388], [5.459, 15.277, 22.764], [8.211, 15.277, 22.764], [6.835, 17.858, 22.764], [5.459, 20.438, 22.764], [9.587, 17.858, 22.764], [8.211, 20.438, 22.764], [6.835, 23.019, 22.764], [5.459, 25.6, 22.764], [9.587, 23.019, 22.764], [8.211, 25.6, 22.764], [6.835, 28.181, 22.764], [9.587, 28.181, 22.764], [5.459, 18.718, 25.132], [8.211, 18.718, 25.132], [6.835, 21.299, 25.132], [5.459, 23.879, 25.132], [9.587, 21.299, 25.132], [8.211, 23.879, 25.132], [6.835, 26.46, 25.132], [5.459, 29.041, 25.132], [9.587, 26.46, 25.132], [8.211, 29.041, 25.132], [6.835, 16.137, 25.132], [9.587, 16.137, 25.132]]}, "run_times": ["search of a film's placings with PET-MAD (128 atoms): 126 s on 16 vCPUs (AMD EPYC).", "r²SCAN+rVV10 relaxation of a slab, 5 runs (48 to 128 atoms): 85 to 983 s each on 16 vCPUs (AMD EPYC).", "r²SCAN+rVV10 levels of a slab (128 atoms): 130 s on 16 vCPUs (AMD EPYC)."]}